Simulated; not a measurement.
{"formula": "Na2PaUS6", "space_group": "P2_1/c", "property": "band gap", "method": {"name": "HSE06, without phonons or spin–orbit coupling", "program": "dft", "known_error": "We have no test on such magnets, and in our tests on four magnetic dioxides of actinides HSE06 missed the measured gap by 0.3 eV on average."}, "notes": ["Whether the gap is direct is judged in the zone of the magnetic cell, which is twice as large as the crystal's primitive cell and folds its bands.", "Spin–orbit coupling, which is left out, splits a partly filled f shell, and may change this gap markedly.", "The remaining notes are on the crystal's structure and ground state.", "Few compounds of Pa have been made, so a missing competing phase is likelier than usual.", "A partly filled 5f shell has several states in r²SCAN, and a calculation can end in one that is up to 0.1 eV per atom above the lowest, with another gap and another ranking of the magnetic orders.", "The ground state's moments on uranium are the spins alone, without the orbital moments that spin–orbit coupling brings. The real moments on uranium, and their order, may be quite different, or they may vanish.", "r²SCAN puts the filled 5f levels of uranium too high and the empty ones too low, so the real gap may be much wider than r²SCAN's.", "r²SCAN can choose the wrong magnetic order, or give one to a crystal that really has none."], "caution": "The crystal's structure or ground state is in some doubt; see the notes after the results.", "values": {"band_gap_eV": 2.23, "gap_type": "direct", "least_direct_gap_eV": 2.23, "band_gap_with_spin_orbit_eV": null}, "structure": {"cell": {"a": 6.788, "b": 7.24, "c": 12.044, "beta": 124.16}, "sites": [["Na", "4e", 0.2756, 0.0788, 0.7506], ["Pa", "2a", 0, 0, 0], ["U", "2d", 0.5, 0, 0.5], ["S", "4e", 0.1333, 0.0376, 0.2512], ["S", "4e", 0.2507, 0.6924, 0.0626], ["S", "4e", 0.3766, 0.1942, 0.0623]], "relaxed_in": "r²SCAN", "starting_structure": "a calculated one from the Alexandria database"}, "ground_state": {"method": "r²SCAN", "program": "dft", "energy_above_hull_meV_per_atom": 52, "band_gap_eV": 1.26, "band_gap_with_spin_orbit_eV": 0.98, "magnetic_order": "antiferromagnetic"}, "notes_on_the_results": {"notes": ["HSE06 with spin–orbit coupling isn't set up here for magnets. The change that the coupling makes in r²SCAN would leave a gap of 1.95 eV, but what it does to this partly filled shell there needn't hold in HSE06.", "The remaining notes are on the crystal's structure and ground state.", "The ground state's band edges weren't searched for again with spin–orbit coupling, so its gap with that may be too wide."]}, "run_times": {"this_property": ["HSE06 single point with band energies (40 atoms, 9 k-points, bands at 7 k-points, spin-polarised): 41 min on 32 vCPUs (Intel Xeon).", "PBEsol+U single point, 2 runs (40 atoms, 4 k-points, spin-polarised): 95 s to 4.0 min each on 4 vCPUs (Intel Xeon).", "PBEsol+U search for the lowest filling of the orbitals (40 atoms, 4 k-points, spin-polarised, light settings): 3.9 min on 16 vCPUs (Intel Xeon).", "HSE06 single point with band energies, with its SCF unconverged, 2 runs (40 atoms, 9 k-points, bands at 7 k-points, spin-polarised): 6.2 to 14 min each on 32 vCPUs (Intel Xeon).", "Together these used 34 vCPU-hours."]}}